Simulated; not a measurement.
{"reaction": "ZrF4(PH3) → ZrF4 + PH3", "what": "Loss of PH3 from tetrafluoro(phosphine)zirconium as a neutral molecule, in the gas", "ligands": {"PH3": "phosphine"}, "about": "Each species is calculated as one uncharged molecule in vacuum, in its lowest form found, whatever its form in a real solid, liquid or vapour. Molecules are chosen to fill series, and some have never been made.", "series": ["Loss of PH3 from MF4(PH3) as a neutral molecule, in the gas", "Loss of L from ZrF4L as a neutral molecule, in the gas", "Loss of PH3 from Zr(PH3)Z4 as a neutral molecule, in the gas"], "method": {"program": "The DFT code, in Gaussian basis sets, with all electrons and scalar relativity (X2C).", "structures": "Shapes, conformers and spins were searched with the learned potential OrbMol-v2. The lowest few of each spin were then relaxed in PBE0-D3(BJ), which also gave the harmonic vibrations. That used x2c-TZVPPall on C and H, and the energies' basis on other atoms.", "energies": "Single points on those structures, each with a search for lower electronic states, in x2c-TZVPPall (quadruple zeta from K on) with added diffuse functions, and with no counterpoise correction. Open shells are unrestricted, and so is a singlet where that lowers it. Each species has the spin that is lowest in ωB97M-V, which is the main method. ωB97M(2) is a double hybrid.", "CCSD(T)": "On restricted Hartree–Fock orbitals, in x2c-TZVPPall, plus MP2's change on going to x2c-QZVPPall with added diffuse functions. Hf to Hg instead have cc-pwCVTZ-PP and cc-pwCVQZ-PP, with core potentials. The valence is correlated, with any shells just under it, and the rest is frozen. It isn't extrapolated to a complete basis.", "thermal_terms": "An ideal gas at 1 bar, of rigid rotors with PBE0-D3(BJ)'s unscaled harmonic vibrations. The entropy of modes under about 100 cm⁻¹ is damped by Grimme's formula. Only one conformer counts, so entropies and free energies of floppy molecules are rough. All the methods share these terms, and the spin–orbit shift.", "charges_and_bond_orders": "Intrinsic charges and spin populations come from the DFT code's own form of intrinsic atomic orbitals, and bond orders are Wiberg–Mayer indices in similar orbitals.", "spin_orbit_coupling": "Its shift is that of self-consistent two-component PBE0, in a triple-zeta basis with spin–orbit core potentials on heavy atoms. A light degenerate radical has its first-order lowering instead, and a free F, Cl or Br atom has its hydride's shift plus that lowering (an atom's from the DFT code's built-in PBE atom)."}, "check_against_measurements": "This reaction counts as unchecked, as the check had too few cases like it. On 25 measured binding enthalpies of neutral ligands (mostly CO on transition metals, and amines and ethers on group 13), ωB97M-V is off by a mean of 13 kJ/mol (12%), and misses the marks that were set beforehand.", "check_of_the_search": "Of 139 random reactions that were searched again, with 2.5 times the effort and other random starts, 0 of 263 species and 2 of 32 saddles came out over 4 kJ/mol lower. The largest fall in a barrier was 41 kJ/mol (13%). The reaction enthalpies moved by a mean of 0.1 kJ/mol (0.04%). That leaves out 1 whose repeat hadn't ended.", "products_less_reactants": {"enthalpy_at_298_K_kJ_per_mol": {"ωB97M-V": 35.7, "PBE0-D3(BJ)": 37.4, "r²SCAN-D4": 36.9, "ωB97M(2)": 38.2, "CCSD(T)": 37.9}, "agreement": "The 5 values agree on its sign. They span 2 kJ/mol, or 7% of ωB97M-V's.", "its_parts_kJ_per_mol": {"ωB97M-V electronic energy": 42.1, "spin–orbit shift": 0.0, "PBE0-D3(BJ) zero-point energy": -6.2, "heating to 298 K": -0.2}, "PBE0-D3(BJ)_entropy_at_298_K_J_per_mol_K": 122, "ωB97M-V_Gibbs_energy_at_1_bar_kJ_per_mol": {"298 K": -1, "500 K": -27, "700 K": -53}, "D3(BJ)_dispersion's_part_of_PBE0's_value_kJ_per_mol": 7.8}, "the_broken_bond_in_PBE0-D3(BJ)": {"ligand": "PH3", "distances_Å": {"Zr–P": 2.994}, "bond_order": 0.28, "relaxed_force_constant_N_per_m": 34, "ligand's_intrinsic_charge_e": 0.15, "ligand's_Bader_charge_e": 0.09, "electronic_energy_to_part_the_unrelaxed_fragments_kJ_per_mol": 60, "their_relaxation_afterwards_kJ_per_mol": {"the rest": -13, "the ligand": -3}}, "ceilings_on_the_rate": {"method": "A rough ceiling, as no path was searched: the equilibrium constant, times the rate at which the two products would rejoin if every collision of hard spheres 5 Å across did so, and at most kT/h. A barrier to rejoining, a change of spin or the need to line up makes the real rate lower, perhaps by powers of ten. It's the forward rate alone, in the high-pressure limit, so a small molecule at a reactor's pressure can be far slower, and a surface far faster. The rates aren't checked against measurements, and an error of 10 kJ/mol changes one 8-fold at 300 °C. The methods share their entropies, whose error can be tenfold too, and isn't in the spread.", "200 °C": {"log10_of_the_rate_per_s": {"ωB97M-V": 12.5, "PBE0-D3(BJ)": 12.3, "r²SCAN-D4": 12.3, "ωB97M(2)": 12.2, "CCSD(T)": 12.2}, "spread_across_methods_in_powers_of_ten": 0.3, "in_ωB97M-V": {"set_by": "the products' parting", "ΔH_kJ_per_mol": 33, "log10_of_the_prefactor_of_exp(−ΔH/RT)_per_s": 16.1}}, "300 °C": {"log10_of_the_rate_per_s": {"ωB97M-V": 13.1, "PBE0-D3(BJ)": 13.0, "r²SCAN-D4": 13.1, "ωB97M(2)": 12.9, "CCSD(T)": 13.0}, "spread_across_methods_in_powers_of_ten": 0.1, "at the cap that kT/h sets": ["ωB97M-V"]}, "400 °C": "In every method it's at the cap that kT/h sets, 10^13.1 per s, so the energies don't limit it."}, "species": [{"species": "ZrF4(PH3)", "name": "tetrafluoro(phosphine)zirconium", "formula": "H3F4PZr", "spin": "singlet", "starts_relaxed": {"by the learned potential": 32, "by DFT, until clearly higher": 3}, "in_PBE0-D3(BJ)": {"bonds_to_the_centre": [{"ligand": "F", "count": 3, "distances_Å": {"Zr–F": 1.908}, "bond_order": 0.8, "relaxed_force_constant_N_per_m": 365, "ligand's_intrinsic_charge_e": -0.52}, {"ligand": "F", "count": 1, "distances_Å": {"Zr–F": 1.898}, "bond_order": 0.83, "relaxed_force_constant_N_per_m": 392, "ligand's_intrinsic_charge_e": -0.49}, {"ligand": "PH3", "count": 1, "distances_Å": {"Zr–P": 2.994}, "bond_order": 0.28, "relaxed_force_constant_N_per_m": 34, "ligand's_intrinsic_charge_e": 0.15}], "angles_degrees": {"F–Zr–F": [102, 116], "F–Zr–P": [78, 180]}, "centre's_charge_e": {"intrinsic": 1.88, "Bader": 2.76}, "dipole_moment_D": 4.13, "highest_filled_level_eV": -9.17, "orbital_gap_eV": 8.18, "zero_point_energy_kJ_per_mol": 90.3, "entropy_at_298_K_J_per_mol_K": 410, "strongest_harmonic_infrared_bands_[cm⁻¹,km/mol]": [[183, 39], [198, 72], [637, 82], [657, 582], [990, 36]], "atoms_Å": "Zr 0.000 0.000 0.000; F 1.180 -1.321 -0.710; F -0.320 1.513 -1.116; F -1.675 -0.892 -0.050; F 0.199 0.373 1.860; P 2.643 1.405 0.078; H 2.727 2.718 0.586; H 3.708 0.854 0.820; H 3.352 1.627 -1.120"}}, {"species": "ZrF4", "name": "zirconium tetrafluoride", "formula": "F4Zr", "spin": "singlet", "starts_relaxed": {"by the learned potential": 16, "by DFT, until clearly higher": 3}, "in_PBE0-D3(BJ)": {"bonds_to_the_centre": [{"ligand": "F", "count": 4, "distances_Å": {"Zr–F": 1.891}, "bond_order": 0.84, "relaxed_force_constant_N_per_m": 410, "ligand's_intrinsic_charge_e": -0.49}], "angles_degrees": {"F–Zr–F": [109, 110]}, "centre's_charge_e": {"intrinsic": 1.98, "Bader": 2.78}, "dipole_moment_D": 0.0, "highest_filled_level_eV": -12.21, "orbital_gap_eV": 11.0, "zero_point_energy_kJ_per_mol": 21.3, "entropy_at_298_K_J_per_mol_K": 322, "strongest_harmonic_infrared_bands_[cm⁻¹,km/mol]": [[173, 78], [680, 639]], "atoms_Å": "Zr 0.000 0.000 0.000; F -0.240 1.356 -1.296; F 0.973 0.693 1.466; F 0.957 -1.440 -0.766; F -1.689 -0.608 0.596"}}, {"species": "PH3", "name": "phosphine", "formula": "H3P", "smiles": "P", "spin": "singlet"}], "run_times": ["search over shapes, conformers and spins, with the learned potential OrbMol-v2, 3 runs (4 to 9 atoms): 8 to 54 s each on 4 vCPUs (AMD EPYC).", "PBE0-D3(BJ) relaxations and vibrations, in the DFT code, 3 runs (4 to 9 atoms): 8 to 443 s each on 4 vCPUs (AMD EPYC).", "single points in four functionals, with PBE0's charges and bond orders, in the DFT code, 3 runs (4 to 9 atoms): 8 to 127 s each on 4 vCPUs (AMD EPYC).", "PBE0 single points without and with spin–orbit coupling, in the DFT code, 3 runs (4 to 9 atoms): 3 to 14 s each on 4 vCPUs (AMD EPYC).", "CCSD(T) in a triple-zeta basis, and MP2 in a quadruple-zeta one, in the DFT code (9 atoms): 81 s on 16 vCPUs (AMD EPYC).", "CCSD(T) in a triple-zeta basis, and MP2 in a quadruple-zeta one, in the DFT code (5 atoms): 29 s on 8 vCPUs (AMD EPYC).", "CCSD(T) in a triple-zeta basis, and MP2 in a quadruple-zeta one, in the DFT code (4 atoms): 4 s on 4 vCPUs (AMD EPYC).", "PBE0-D3(BJ) single points of the two unrelaxed fragments, in the DFT code (5 atoms): 9 s on 4 vCPUs (AMD EPYC)."]}